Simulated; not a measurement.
{"formula": "ScIrIn", "space_group": "P-62m", "property": "plasma frequency and Fermi velocity", "method": {"name": "r²SCAN", "program": "The DFT code and BoltzTraP2 26.3.1", "known_error": "In our tests on 28 metals, its plasma frequencies missed the measured ones by 13% in the median and were mostly too high, most of all in the magnets Fe and FeSn, at 1.7 and 2.6 times the measured."}, "notes": ["BoltzTraP2 interpolated the bands from 285 irreducible k-points. The sums over the Fermi surface are at 300 K, without spin–orbit coupling. The plasma frequency is Drude's, unscreened. All electrons are taken to have one mean free path λ, which isn't calculated. Correlations that make electrons heavier are left out."], "structure": {"cell": {"a": 7.71, "c": 3.252}, "sites": [["Sc", "3f", 0.3903, 0, 0], ["Ir", "1a", 0, 0, 0], ["Ir", "2d", "1/3", "2/3", 0.5], ["In", "3g", 0.7181, 0, 0.5]], "relaxed_in": "r²SCAN", "starting_structure": "a calculated one from the Alexandria database"}, "values": {"plasma_frequency_eV": 3.48, "rms_fermi_velocity_1e5_m_per_s": 3.79, "resistivity_times_mean_free_path_1e-16_ohm_m2": 17.7, "lowest_plasma_frequency_eV": 3.27, "highest_plasma_frequency_eV": 3.88, "resistivity_times_mean_free_path_along_best_axis_1e-16_ohm_m2": 14.7, "resistivity_times_mean_free_path_along_worst_axis_1e-16_ohm_m2": 19.8}, "ground_state": {"method": "r²SCAN", "program": "dft", "energy_above_hull_meV_per_atom": 50, "magnetic_order": "none"}, "notes_on_the_results": {"notes": ["The plasma frequency is 3.27 eV in the ab plane and 3.88 along c, with a root mean square of 3.48. On their own k-mesh, these sums have 0.60 states per eV and atom at the Fermi level.", "The resistivity times λ is 19.8 × 10⁻¹⁶ Ω m² in the ab plane and 14.7 along c, with a harmonic mean of 17.7."]}, "run_times": {"this_property": ["r²SCAN single point with band energies (9 atoms, 300 k-points, bands at 56 k-points): 25 s on 4 vCPUs (AMD EPYC).", "r²SCAN single point with band energies, 4 runs (9 atoms, 300 k-points): from 10 s (bands at 132 k-points) to 24 s (bands at 320 k-points) on 16 vCPUs (AMD EPYC), summing to 68 s.", "BoltzTraP2, band interpolation and Boltzmann transport, 3 runs (9 atoms, 6 bands): from 5 s (56 irreducible k-points) to 7 s (285 irreducible k-points) on 4 vCPUs (AMD EPYC), summing to 17 s.", "Together these used 21 vCPU-minutes."]}}